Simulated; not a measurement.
{"formula": "GaH2(BH4)", "space_group": "C2/c", "property": "band gap under pressure", "method": {"name": "r²SCAN+rVV10, from cells of slightly less and more volume with the shape and atoms relaxed, at 0 K", "program": "dft", "known_error": "In our tests of r²SCAN on nine mostly stiff crystals without moments, the gap's dE/d ln V was on average 1.0 eV from the measured one and its dE/dP 7 meV per GPa, though a soft crystal's error per GPa can be many times that."}, "notes": ["Its molecules, chains or layers are only weakly bound to one another, so the modulus, and any slope per GPa, is rough.", "The remaining notes are on the crystal's structure and ground state.", "The gap in r²SCAN+rVV10 is typically 20 to 30% too narrow, by our tests."], "structure": {"cell": {"a": 13.417, "b": 8.726, "c": 9.787, "beta": 125.21}, "sites": [["Ga", "4e", 0, 0.189, 0.25], ["Ga", "8f", 0.1909, 0.384, 0.7859], ["B", "4e", 0, 0.6695, 0.25], ["B", "8f", 0.1524, 0.0667, 0.513], ["H", "8f", 0.0141, 0.2524, 0.6602], ["H", "8f", 0.0762, 0.0121, 0.3715], ["H", "8f", 0.0806, 0.2523, 0.1992], ["H", "8f", 0.0838, 0.4204, 0.8467], ["H", "8f", 0.1273, 0.0136, 0.6034], ["H", "8f", 0.1418, 0.477, 0.6268], ["H", "8f", 0.1596, 0.2048, 0.5223], ["H", "8f", 0.2401, 0.2636, 0.1288], ["H", "8f", 0.2494, 0.0243, 0.536]], "relaxed_in": "r²SCAN+rVV10", "starting_structure": "a calculated one from the Materials Project"}, "values": {"gap_slope_with_pressure_meV_per_GPa": -153, "gap_slope_with_log_volume_eV": 1.35, "least_direct_gap_slope_with_log_volume_eV": 1.23, "hydrostatic_bulk_modulus_GPa": 8.8}, "ground_state": {"method": "r²SCAN+rVV10", "program": "dft", "energy_above_hull_meV_per_atom": 63, "band_gap_eV": 5.3, "magnetic_order": "none"}, "notes_on_the_results": {"notes": ["With 2% less and more volume (steps of 0.02 in ln V), and the shape and atoms relaxed, the pressure changes by +0.19 and −0.16 GPa, which is a bulk modulus of 8.8 GPa. Each 1% of volume changes a by 0.29%, b by 0.39% and c by 0.53%, and the angles too.", "The r²SCAN+rVV10 gap changes by −28 meV when squeezed and by +27 meV when stretched, so dE/d ln V is 1.35 eV and dE/dP is −153.3 meV per GPa.", "The least direct gap changes by −25 meV when squeezed and by +24 meV when stretched, so its dE/d ln V is 1.23 eV and its dE/dP is −139.8 meV per GPa."]}, "run_times": {"this_property": ["r²SCAN+rVV10 relaxation in a fixed cell, 7 runs (48 atoms, 84 k-points): from 14 s (1 step) to 37 s (6 steps) on 16 vCPUs (AMD EPYC), summing to 2.9 min.", "r²SCAN+rVV10 single point with band energies, 3 runs (48 atoms, 24 k-points, bands at 50 k-points): 12 to 13 s each on 16 vCPUs (AMD EPYC), summing to 38 s.", "Together these used 57 vCPU-minutes."]}}